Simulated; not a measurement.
{"formula": "KPbMgCl6", "space_group": "P-31c", "property": "band gap", "method": {"name": "HSE06, without phonons or spin–orbit coupling, but for the values that name the coupling", "program": "dft", "known_error": "We have no test on such magnets, and in our tests on 44 magnetic insulators of 3d metals HSE06 missed the measured gap by 0.7 eV on average."}, "notes": ["Whether the gap is direct is judged in the zone of the magnetic cell, which is twice as large as the crystal's primitive cell and folds its bands.", "That is with the moments along c, and is only an estimate, since a magnet's band edges may be other states in the two methods.", "The remaining notes are on the crystal's structure and ground state.", "r²SCAN+rVV10 can choose the wrong magnetic order, or give one to a crystal that really has none."], "caution": "The crystal's structure or ground state is in some doubt; see the notes after the results.", "values": {"band_gap_eV": 0.85, "gap_type": "indirect", "least_direct_gap_eV": 0.91, "band_gap_with_spin_orbit_eV": 0.85, "sizes_of_the_largest_moments_within_atomic_spheres_μB": {"Pb": 0.2, "Cl": 0.11}}, "structure": {"cell": {"a": 6.757, "c": 13.187}, "sites": [["K", "2b", 0, 0, 0], ["Pb", "2c", "1/3", "2/3", 0.25], ["Mg", "2d", "2/3", "1/3", 0.25], ["Cl", "12i", 0.023, 0.3811, 0.6372]], "relaxed_in": "r²SCAN+rVV10", "starting_structure": "a calculated one from the Alexandria database"}, "ground_state": {"method": "r²SCAN+rVV10", "program": "dft", "energy_above_hull_meV_per_atom": 74, "band_gap_eV": 0.33, "band_gap_with_spin_orbit_eV": 0.33, "magnetic_order": "antiferromagnetic", "kind_of_order_is_decided_in_this_method": false}, "notes_on_the_results": {"notes": ["Spin–orbit coupling doesn't change the gap in r²SCAN+rVV10 on this structure, and so is taken not to change HSE06's.", "The coupling changes the ground state's gap by at most a third, and on average narrows its direct gaps by under a third of the least one, so the bands are taken not to be inverted by it.", "The remaining notes are on the crystal's structure and ground state.", "The magnetic order is undecided, since the lowest states are too close to rank with confidence.", "The gap depends on the order: in r²SCAN+rVV10 and on the same k-points, another state, with a net moment of 1.0 μB per formula unit, has a gap that is 0.14 eV narrower.", "The ground state's band edges weren't searched for again with spin–orbit coupling, so its gap with that may be too wide.", "By the formula's charges, its Pb has a partly filled s shell, so in the real crystal those ions may split into two valences, and have no moments. In our tests the lowest forms of BaBiO₃, SrBiO₃ and BiO₂ had two Bi sites and no moments."]}, "run_times": {"this_property": ["HSE06 single point with band energies (36 atoms, 6 k-points, bands at 8 k-points, spin-polarised): 1.8 min on 32 vCPUs (AMD EPYC)."]}}